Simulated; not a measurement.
{"formula": "ScGeNbO6", "space_group": "P4_2nm", "property": "second-order optical susceptibility", "method": {"name": "r²SCAN perturbation theory to third order, for the electrons at low frequency with the ions held", "program": "The DFT code, with our own scripts for the figures over directions", "known_error": "In our tests on 17 crystals with gaps over 1.5 eV in r²SCAN, a main entry was typically 15% from the one measured with infrared light and at worst 3 times it, in NaNO₂, and small entries were far rougher."}, "notes": ["The response has local fields but no excitons, and keeps r²SCAN's own gap, which is about 2.5 eV on its k-mesh, though a mesh can miss the band edges.", "d is half of χ⁽²⁾, in Voigt's notation with x, y and z along a, b and c. Symmetry, and Kleinman's at low frequency, gives the entries that aren't listed, and all change sign in the inverted crystal.", "A powder's d is Kurtz and Perry's root mean square over orientations, which ignores phase matching. The largest d is a size, without its sign.", "Miller's ratio is the powder's d over the cube of the mean linear susceptibility.", "The remaining notes are on the crystal's structure and ground state.", "The gap in r²SCAN is typically 20 to 30% too narrow, by our tests."], "structure": {"cell": {"a": 4.654, "c": 9.133}, "sites": [["Sc", "2a", 0, 0, 0], ["Ge", "2a", 0, 0, 0.3301], ["Nb", "2a", 0, 0, 0.6676], ["O", "4c", 0.1835, 0.1835, 0.4888], ["O", "4c", 0.1957, 0.1957, 0.1779], ["O", "4c", 0.2078, 0.2078, 0.8186]], "relaxed_in": "r²SCAN", "starting_structure": "a calculated one from the Alexandria database"}, "values": {"powder_d_pm_per_V": 4.14, "largest_d_with_pump_and_harmonic_polarised_alike_pm_per_V": 7.28, "light_polarised_for_that_d": "along c", "d_pm_per_V": {"d33": -7.28, "d31": -2.02}, "refractive_indices_for_light_polarised": {"across c": 2.176, "along c": 2.291}, "miller_ratio_pm_per_V": 0.07}, "ground_state": {"method": "r²SCAN", "program": "dft", "energy_above_hull_meV_per_atom": 64, "magnetic_order": "none"}, "run_times": {"this_property": ["r²SCAN DFPT Raman tensors and χ⁽²⁾ with their ground state (18 atoms, 75 k-points, further k-points of its own for the field's response): 2.0 min on 16 vCPUs (Intel Xeon)."]}}